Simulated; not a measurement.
{"formula": "Y2Au3Al", "space_group": "Fmmm", "property": "relaxed structure and formation energy", "method": {"name": "r²SCAN", "program": "our DFT code", "known_error": "On alloys and other crystals with few anions or none in our tests, it missed measured formation enthalpies by 0.05 eV per atom and volumes by 1.5% on average. Its competing phases and elements may have used any of our builds. Put on one zero, their energies agreed within 0.13 meV per atom in nine of ten, but about one magnetic run in fifty ended in another state."}, "notes": ["A learned potential took the relaxation's first steps, and DFT finished it. No distortion of lower symmetry was looked for, except any that an order of spins or orbitals brings, so the crystal may be unstable against one.", "The values with spin–orbit coupling rest on a further run, with no atom moved. All the others leave it out. In our tests on six compounds, our DFT code and VASP differed by 0.01 eV per atom on average in the coupling's effect on the formation energy.", "The hull is built from a list of measured and predicted phases of these elements, in the same method. Most of those were relaxed by a learned potential and then loosely by DFT, which in a few left the potential's cell as it was.", "In our tests the cohesive energies of 22 transition metals missed by 0.4 eV per atom on average, and a compound carries its elements' errors in proportion.", "The states at the Fermi level are averaged over about 0.1 eV.", "A label such as Y1 counts that element's sites, in the structure's order.", "The formation energy is relative to hcp Y (ferromagnetic in r²SCAN, unlike the real metal; the moments lower that metal by about 40 meV per Y atom), fcc Au and fcc Al.", "Our list of phases has no other structure of this formula, so none was compared."], "structure": {"cell": {"a": 6.947, "b": 9.212, "c": 15.919}, "sites": [["Y", "8f", 0.25, 0.25, 0.25], ["Y", "8g", 0.2431, 0, 0], ["Au", "8i", 0, 0, 0.1732], ["Au", "16m", 0, 0.2365, 0.413], ["Al", "8i", 0, 0, 0.333]], "relaxed_in": "r²SCAN", "before_relaxation": {"source": "a calculated one from the Alexandria database", "space_group": "Fmmm", "cell": {"a": 6.933, "b": 9.277, "c": 16.1}, "sites": [["Y", "8f", 0.25, 0.25, 0.25], ["Y", "8g", 0.2433, 0, 0], ["Au", "8i", 0, 0, 0.1738], ["Au", "16m", 0, 0.2369, 0.4132], ["Al", "8i", 0, 0, 0.3331]]}}, "values": {"formation_energy_eV_per_atom": -0.849, "energy_above_hull_meV_per_atom": 56, "cohesive_energy_eV_per_atom": 4.53, "band_gap_eV": 0.0, "states_at_fermi_level_per_eV_per_atom": 0.62, "unenhanced_sommerfeld_coefficient_mJ_per_K2_per_mol_of_atoms": 1.46, "density_g_per_cm3": 10.38, "volume_Å3_per_atom": 21.23, "magnetic_order": "none", "formation_energy_with_spin_orbit_eV_per_atom": -0.882, "band_gap_with_spin_orbit_eV": 0.0, "states_at_fermi_level_with_spin_orbit_per_eV_per_atom": 0.61, "dimensions_of_bonding": 3, "is_polar": false, "nearest_neighbours_Å": {"Au–Al": 2.52, "Y–Au": 3.12}, "neighbours": {"Y1": "8 Au (4 at 3.12 and 4 at 3.13 Å), 4 Al at 3.17 Å and 2 Y at 3.47 Å", "Y2": "10 Au (4 at 3.14, 2 at 3.23 and 4 at 3.27 Å), 2 Al at 3.20 Å and 2 Y at 3.38 and 3.57 Å", "Au1": "1 Al at 2.54 Å, 2 Au at 2.79 Å and 6 Y (4 at 3.13 and 2 at 3.23 Å)", "Au2": "1 Al at 2.52 Å, 2 Au at 2.77 and 2.79 Å and 6 Y (2 at 3.12, 2 at 3.14 and 2 at 3.27 Å)", "Al": "3 Au (2 at 2.52 and 1 at 2.54 Å) and 6 Y (4 at 3.17 and 2 at 3.20 Å)"}, "lowest_mixture_of_other_formulas": [{"formula": "Y3Au5Al", "space_group": "Cmcm", "share_of_atoms": 0.75, "formation_energy_eV_per_atom": -0.912, "structure_is_by_analogy": true}, {"formula": "YAuAl", "space_group": "Pnma", "share_of_atoms": 0.25, "formation_energy_eV_per_atom": -0.885, "structure_is_from": "the Materials Project"}], "energy_above_that_mixture_meV_per_atom": 56}, "notes_on_the_results": {"notes": ["No lower state came from starting with parallel or opposed spins."]}, "run_times": {"relaxation_and_ground_state": ["The learned potential PET-MAD, first guess at the structure, which DFT may not use (12 atoms): 9 s on 4 vCPUs (AMD EPYC).", "Our DFT code, r²SCAN single point, 6 runs (12 atoms): from 15 s (45 k-points, spin-polarised) to 37 s (144 k-points, spin-polarised, light settings) on 4 vCPUs, summing to 2.8 min.", "Our DFT code, r²SCAN single point, 5 runs: from 12 s to 42 s (both of those: 24 atoms, 72 k-points, spin-polarised, light settings) on 16 vCPUs, summing to 1.8 min.", "Our DFT code, r²SCAN relaxation, 2 runs (12 atoms, 5 steps): 8 s (189 k-points) and 16 s (384 k-points) on 16 vCPUs (AMD EPYC).", "Our DFT code, r²SCAN single point with band energies (12 atoms, 189 k-points, bands at 177 k-points): 18 s on 16 vCPUs (Intel Xeon).", "Our DFT code, r²SCAN single point with density of states (12 atoms, 75 k-points, 600-point k-mesh for the density of states): 13 s on 16 vCPUs (Intel Xeon).", "Our DFT code, r²SCAN+SOC single point with density of states (12 atoms, 75 k-points, 600-point k-mesh for the density of states): 41 s on 16 vCPUs (Intel Xeon).", "Together these used 66 vCPU-minutes."]}}